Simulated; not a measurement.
{"formula": "Li4SnS4", "space_group": "Pnma", "property": "dielectric response", "method": {"name": "r²SCAN perturbation theory, at 0 K", "program": "dft", "known_error": "In our tests against measurements, in r²SCAN, electronic permittivities of main-group and closed-shell compounds were typically 4% too high (65 crystals), and static ones under 20 were 4% off (85, mostly measured at room temperature)."}, "notes": ["The indices and the reflectance, at normal incidence, hold well below the gap and above the vibrations, and the polarisability is by Clausius and Mossotti's relation. A single permittivity is a mean over directions, and the single index and the reflectance follow from the mean electronic permittivity. The principal indices are listed lowest first, and the birefringence is their spread.", "Tensors have x along a and y in the plane of a and b, and a Born tensor is that of the atom at its site's listed position, with a row for each direction of the field. An element's sites are numbered in the structure's order.", "The listed frequencies are harmonic, at Γ and transverse, with each degenerate set given once. Stability away from Γ wasn't calculated.", "The values leave out spin–orbit coupling.", "The remaining notes are on the crystal's structure and ground state.", "The gap in r²SCAN is typically 20 to 30% too narrow, by our tests."], "caution": "The crystal's structure or ground state is in some doubt; see the notes after the results.", "values": {"static_permittivity": 10.4, "electronic_permittivity": 4.16, "ionic_permittivity": 6.27, "refractive_index": 2.04, "principal_refractive_indices": [1.968, 2.041, 2.107], "birefringence": 0.139, "reflectance_below_the_gap": 0.117, "electronic_polarisability_Å3_per_formula_unit": 21.9, "static_permittivity_tensor": [[7.52, 0, 0], [0, 10.7, 0], [0, 0, 13.1]], "electronic_permittivity_tensor": [[3.87, 0, 0], [0, 4.16, 0], [0, 0, 4.44]], "born_charges_e": [{"site": "Li1", "mean": 1.17, "tensor": [[0.92, -0.21, 0.1], [-0.19, 1.2, -0.13], [-0.06, 0.19, 1.4]]}, {"site": "Li2", "mean": 0.98, "tensor": [[0.84, 0, -0.1], [0, 1.16, 0], [-0.19, 0, 0.93]]}, {"site": "Li3", "mean": 1.09, "tensor": [[1.29, 0.19, -0.11], [-0.12, 0.92, 0.16], [0.1, -0.15, 1.05]]}, {"site": "Sn", "mean": 2.75, "tensor": [[2.38, 0, 0.06], [0, 2.81, 0], [-0.02, 0, 3.05]]}, {"site": "S1", "mean": -1.81, "tensor": [[-2.12, 0, -0.22], [0, -1.63, 0], [-0.3, 0, -1.69]]}, {"site": "S2", "mean": -1.74, "tensor": [[-1.32, 0, 0.02], [0, -1.53, 0], [-0.07, 0, -2.35]]}, {"site": "S3", "mean": -1.76, "tensor": [[-1.65, -0.22, 0.05], [-0.35, -1.92, 0.27], [0.07, 0.16, -1.72]]}], "infrared_active_frequencies_cm-1": [46, 65, 74, 111, 112, 129, 138, 139, 147, 154, 156, 168, 174, 174, 178, 189, 200, 222, 230, 235, 239, 246, 247, 261, 261, 263, 303, 304, 329, 330, 331, 340, 346, 354, 355, 357, 365, 367, 392, 399, 416, 420, 429, 450], "permittivity_that_each_adds": [0.09, 0.97, 0.48, 0.62, 0.0, 0.01, 0.12, 0.22, 0.0, 0.45, 0.01, 0.15, 0.07, 0.02, 0.06, 0.0, 0.03, 0.01, 0.11, 0.01, 0.08, 0.42, 0.18, 0.0, 0.16, 0.29, 0.09, 0.29, 0.1, 0.0, 0.13, 0.15, 0.01, 0.25, 0.06, 0.14, 0.32, 0.03, 0.0, 0.02, 0.01, 0.03, 0.0, 0.05], "other_optical_frequencies_cm-1": [35, 63, 65, 67, 67, 72, 78, 89, 98, 100, 115, 123, 124, 124, 139, 140, 141, 148, 151, 157, 171, 171, 182, 195, 198, 201, 201, 223, 227, 236, 236, 237, 246, 248, 253, 269, 270, 321, 323, 324, 328, 329, 334, 335, 340, 343, 352, 359, 362, 362, 362, 364, 367, 373, 380, 384, 401, 404, 406, 410, 469], "highest_polar_longitudinal_frequency_cm-1": 475}, "structure": {"cell": {"a": 14.254, "b": 7.89, "c": 6.349}, "sites": [["Li", "4a", 0, 0, 0], ["Li", "4c", 0.0911, 0.25, 0.3732], ["Li", "8d", 0.1775, 0.5041, 0.822], ["Sn", "4c", 0.4084, 0.25, 0.8578], ["S", "4c", 0.0692, 0.25, 0.7648], ["S", "4c", 0.418, 0.25, 0.2342], ["S", "8d", 0.1603, 0.0003, 0.2135]], "relaxed_in": "r²SCAN", "starting_structure": "a calculated one from the Materials Project"}, "ground_state": {"method": "r²SCAN", "program": "dft", "energy_above_hull_meV_per_atom": 0, "magnetic_order": "none"}, "notes_on_the_results": {"notes": ["Of the 6.27 that the ions add to the mean permittivity, 0.97 comes from the vibration at 65 cm⁻¹ (kinetic energy 77% Li and 14% S) and 0.62 from that at 111 cm⁻¹ (64% Li, 24% S and 12% Sn). The polar vibrations' mean frequency, weighted by what each adds and taken over inverse squares, is 117 cm⁻¹. That leaves out those under 65 cm⁻¹, which together add only 0.09.", "The lowest optical vibration's kinetic energy is 49% Sn and 43% S, and the highest one's 84% Li and 16% S.", "The structure's symmetry forbids piezoelectricity.", "The remaining notes are on the crystal's structure and ground state.", "Learned potentials relaxed some other structures of this formula and put them higher, and DFT didn't calculate them, so one may still be lower."]}, "run_times": {"this_property": ["r²SCAN DFPT Γ-point phonons, permittivity and Born charges with their ground state (36 atoms, 24 k-points, further k-points of its own for the field's response): 3.3 min on 16 vCPUs (AMD EPYC)."]}}